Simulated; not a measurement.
{"step": "Al(hfac)(CH3)2* → Al(CH3)2* + hfac*", "abbreviations": {"hfac": "hexafluoroacetylacetonate, C5HO2F6"}, "face": "Rh(100)", "about": "Part of a network of reactions for the thermal atomic layer deposition of Rh on itself. The slab was cut from the crystal at rev-vdW-DF2's lattice (a = 3.811 Å), and is 7.6 Å thick, with its lowest 60% of atoms held. In rev-vdW-DF2 its surface energy is 14% above that of the lowest face that was tried, (111). In rev-vdW-DF2's tests of this slab with Cl, CO and an adatom, a finer k-mesh than the energies' moved an energy of adsorption by up to 0.01 eV (0.6%), a wider cell (where the site was the same) by 0.007 eV (0.4%), and more held layers by 0.02 eV (1.1%), where the percentages are of those energies' mean size.", "method": "Plane-wave PAW DFT in our DFT code. rev-vdW-DF2 made the structures and vibrations, from starts that learned potentials proposed, and r²SCAN+rVV10, optB88-vdW and RPBE are single points on those structures. optB88-vdW is close kin to rev-vdW-DF2, so their agreement shows little, and RPBE has no dispersion, so it binds large fragments too weakly. A star marks what is adsorbed. Each fragment is alone in its cell on a clean face, where a film that grows is crowded and rough. Energies are electronic, with no zero-point energy unless they say so. The slab is Rh125, with its lowest 75 atoms held, in a cell of 1.82 nm² by 25 Å, with a dipole correction. Its k-mesh is 2×2 shifted for structures and 3×3 shifted for energies, which are extrapolated from a Gaussian smearing of 0.2 eV. Each energy had a search for lower electronic states. rev-vdW-DF2's also tested for a magnet, and the other methods have spin only where it found one. Reactants and products are each at their lowest found, and apart, from runs that aren't among those timed here.", "search": "The learned potential PET-MAD began 64 scans, and refined the lowest.", "known_errors": ["Against 9 binding energies of H, O and small molecules on Ru, Rh and Ir, derived from measurements, the mean absolute error was 0.33 eV (29% of the mean size) in rev-vdW-DF2, 0.49 (43%) in r²SCAN+rVV10, 0.33 (29%) in optB88-vdW and 0.29 (25%) in RPBE. In rev-vdW-DF2, all of them were too strong. RPBE's error is mostly that of NH₃ and two alkanes, which it binds too weakly or not at all. In rev-vdW-DF2, 7 differences between them of over 0.2 eV (0.61 on average) were 25% off, and 100% had the right sign. So rev-vdW-DF2 missed our pass mark (0.2 eV and 25%, with differences under 50% off and 85% right in sign). Trends between faces are barely tested. No measured case had a halogen, a precursor or a large ligand, or was on Mo or a compound.", "In all 26 whole reactions that were checked against tabulated enthalpies (of metal halides, carbonyls and RuO₄), all four methods put the way from the gaseous precursor to the film too far uphill, by a mean 1.6 to 1.9 eV a molecule (47% to 57% of the mean size). Their spread doesn't show this error, and how it's shared among the steps is unknown.", "A random 162 steps were searched again on PET-MAD alone, about three times as hard and from another seed. In rev-vdW-DF2 its top was over 0.1 eV lower (about 14% of a typical barrier) in 24, and that much higher in 11. Only 10 of the lower ones were converged saddles that lead to the products, and those were at most 0.5 eV lower.", "As a test of the program alone, VASP made r²SCAN+rVV10 single points on the same structures for 1099 steps of smaller fragments without spin. Its barriers differed from our DFT code's by a mean 0.004 eV (0.6% of their mean size), and by at most 0.03."], "outcome": "Its barrier is unknown, which doesn't show that the step is slow. DFT converged no saddle on the lowest proposed path, and gave no sound estimate of its top.", "reaction_energy_eV": {"rev-vdW-DF2": 0.68, "r²SCAN+rVV10": 0.74, "optB88-vdW": 0.7, "RPBE": 0.34, "range": "0.40 eV, 65% of their mean size (0.06 eV without RPBE)", "signs": "agree"}, "notes": ["Whatever has over nine atoms other than H is in a wider cell than the rest. Each energy is taken against its own cell's clean slab."], "run_times": ["a search for a fragment's poses with the learned potential PET-MAD (148 atoms): 2,218 s on 16 vCPUs (AMD EPYC).", "a search for a step's saddles with the learned potential PET-MAD (148 atoms): 7,945 s on 16 vCPUs (Intel Xeon).", "rev-vdW-DF2 search for a saddle and its ends in our DFT code, with the learned potential PET-MAD choosing the steps (148 atoms): 7,299 s on 16 vCPUs (Intel Xeon).", "rev-vdW-DF2 relaxation of a slab in our DFT code (125 atoms): 209 s on 16 vCPUs (Intel Xeon).", "a run of our DFT code that needed more memory (125 atoms): 912 s on 16 vCPUs (Intel Xeon).", "rev-vdW-DF2 single point on a slab in our DFT code, with a search for lower electronic states (125 atoms): 1,073 s on 32 vCPUs (Intel Xeon).", "r²SCAN+rVV10 single point on a slab in our DFT code, with a search for lower electronic states (125 atoms): 561 s on 16 vCPUs (Intel Xeon).", "optB88-vdW single point on a slab in our DFT code, with a search for lower electronic states (125 atoms): 151 s on 16 vCPUs (AMD EPYC).", "RPBE single point on a slab in our DFT code, with a search for lower electronic states (125 atoms): 285 s on 16 vCPUs (Intel Xeon).", "rev-vdW-DF2 single point on a slab in our DFT code, with a search for lower electronic states (125 atoms): 210 s on 16 vCPUs (Intel Xeon).", "rev-vdW-DF2 relaxation of a held top in our DFT code, with the learned potential PET-MAD choosing the steps (148 atoms): 359 s on 16 vCPUs (Intel Xeon)."]}